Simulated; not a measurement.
{"formula": "Ca12Al14O33", "space_group": "I-4", "property": "the electronic and static permittivities, Born charges and optical vibrations at Γ", "method": {"name": "the dielectric response, starting from the crystal as relaxed in revPBE", "program": "our DFT code", "run_in": "revPBE", "as_run": ["Our DFT code calculated the response to a field and the vibrations at Γ by perturbation theory in revPBE, for the relaxed crystal."], "by_quantity": ["birefringence: revPBE, of the electrons alone, at long wavelengths; in size", "refractive index: revPBE, of the electrons alone, at long wavelengths"], "in_general": "Perturbation theory gives the electronic permittivity and, except in most magnets, the Born charges. Where it can't take the ground state's functional, another stands in. Harmonic vibrations give the ions' part. Against measurements, r²SCAN's electronic permittivity was typically 5% off (HSE06's 2%), at worst 31% high or 66% low, and the top frequency 3%. Across 120 crystals, r²SCAN's static permittivity was typically 4% off below 20, and 21% above. Our DFT code gives the electrons' response and force constants. A repeat uses VASP. Our own scripts take slopes where runs give only forces or Berry phases, impose symmetry and sum rules, find the modes, and apply Gonze and Lee's formulas.", "caveats": ["The real crystal has an extra oxide ion in a sixth of its cages, at random. This is an ordered model of it."]}, "notes": ["Our DFT code calculated the response to a field and the vibrations at Γ by perturbation theory in revPBE, for the relaxed crystal."], "structure": {"cell": {"a": 12.204, "c": 12.098}, "sites": [["Ca", "4e", 0, 0, 0.3244], ["Ca", "4f", 0, 0.5, 0.5141], ["Ca", "8g", 0.1116, 0.2465, 0.1234], ["Ca", "8g", 0.1356, 0.7532, 0.6236], ["Al", "2a", 0, 0, 0], ["Al", "2c", 0, 0.5, 0.25], ["Al", "8g", 0.0167, 0.7695, 0.8569], ["Al", "8g", 0.0179, 0.73, 0.3927], ["Al", "8g", 0.1258, 0.2504, 0.6257], ["O", "2b", 0, 0, 0.5], ["O", "8g", 0.0351, 0.1926, 0.7232], ["O", "8g", 0.037, 0.3081, 0.5253], ["O", "8g", 0.0576, 0.597, 0.3411], ["O", "8g", 0.0596, 0.8933, 0.9209], ["O", "8g", 0.0669, 0.3175, 0.9362], ["O", "8g", 0.0696, 0.1949, 0.3077], ["O", "8g", 0.1475, 0.7117, 0.8165], ["O", "8g", 0.1533, 0.7797, 0.4269]], "relaxed_in": "revPBE", "starting_structure": "a calculated one from the Alexandria database"}, "values": {"electronic_permittivity": 2.79, "static_permittivity": 11.9, "refractive_index": 1.671, "birefringence": 0.006, "lowest_optical_vibration_at_Γ_in_cm⁻¹": 54, "highest_vibration_at_Γ_without_the_longitudinal_shift_in_cm⁻¹": 875, "highest_vibration_at_Γ_with_the_longitudinal_shift_in_cm⁻¹": 877}, "notes_on_the_results": {"notes": ["Electronic permittivity ε∞, with the ions held: 2.79 in the plane of a and b and 2.81 along c, with a mean of 2.79. Well below the gap and above the vibrations, the mean gives a refractive index of 1.671, and the birefringence is 0.006, with the higher index for a field along c.", "Born charges in e, as means over directions, with their range over an element's sites: Ca +2.18 to +2.30, Al +2.42 to +2.57, O −2.15 to −1.83.", "Static permittivity, with the ions free and the cell held: 14.0 in the plane of a and b and 7.60 along c, with a mean of 11.9. Of the 9.10 that the ions add to the mean, 3.89 comes from the vibration at 54 cm⁻¹ (kinetic energy 74% O and 21% Ca). The polar vibrations' mean frequency, weighted by what each adds and taken over inverse squares, is 78 cm⁻¹.", "Optical vibrations at Γ, without the longitudinal shift, run from 54 to 875 cm⁻¹, and number 174. The lowest one's kinetic energy is 74% O and 21% Ca, and the highest one's 74% O and 26% Al. With the field that a long polar wave brings, the highest frequency in any direction is 877 cm⁻¹."]}, "run_times": {"this_calculation": ["Our DFT code, revPBE DFPT Γ-point phonons, permittivity and Born charges with their ground state (59 atoms, 3×3×3 k-mesh, further k-points of its own for the field's response): 6.4 min on 16 vCPUs (AMD EPYC)."]}}